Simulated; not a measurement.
{"formula": "TiCu4Zn5", "space_group": "P4/mmm", "property": "a calculation that gave no result", "of": {"calculation": "magnetocrystalline anisotropy", "settings": {"functional": "r2SCAN", "self-consistent": false}}, "method": {"name": "magnetocrystalline anisotropy, for the crystal as relaxed in r²SCAN", "program": "dft"}, "notes": ["The remaining notes are on the crystal's structure and ground state.", "r²SCAN can give a metal moments that are too large, or that the real one lacks, and can choose the wrong order."], "caution": "The crystal's structure or ground state is in some doubt; see the notes after the results.", "structure": {"cell": {"a": 2.846, "c": 16.08}, "sites": [["Ti", "1a", 0, 0, 0], ["Cu", "2g", 0, 0, 0.2138], ["Cu", "2g", 0, 0, 0.405], ["Zn", "1d", 0.5, 0.5, 0.5], ["Zn", "2h", 0.5, 0.5, 0.1188], ["Zn", "2h", 0.5, 0.5, 0.3091]], "relaxed_in": "r²SCAN", "starting_structure": "a calculated one from the Alexandria database"}, "ground_state": {"method": "r²SCAN", "program": "dft", "energy_above_hull_meV_per_atom": 14, "magnetic_order": "antiferromagnetic", "kind_of_order_is_decided_in_this_method": false}, "notes_on_the_results": {"notes": ["The anisotropy is not settled, since the spins' response to spin–orbit coupling could not be solved.", "The remaining notes are on the crystal's structure and ground state.", "The magnetic order is undecided, since the lowest states are too close to rank with confidence."]}, "run_times": {"this_calculation": ["r²SCAN single point with force-theorem magnetic anisotropy, stopped by an error (20 atoms, 162 k-points, spin-polarised): 73 s on 16 vCPUs (AMD EPYC)."]}}